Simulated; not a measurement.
{"formula": "Mg6IrZn5", "space_group": "P2/m", "property": "orbital make-up of the electronic states", "method": {"name": "r²SCAN, with Löwdin's projections of the states", "program": "our DFT code", "known_error": "In our tests on 61 crystals, our DFT code and VASP agreed within 0.05 eV on a centre and 1 point on a share nine times in ten, but another choice of orbitals often changes a share by 10 to 60% of itself, and typically moves a centre by 0.1 eV, or by 0.3 for an early metal's d and 0.7 for a metal's p."}, "notes": ["Our DFT code projects the states on free atoms' orbitals, made orthogonal by Löwdin's method, and our own script averages over energy, so counts and shares are approximate.", "A shell's centre is the mean energy of the middle 80% of its filled states, over all its element's atoms, and its marks are the means around their 10% and 90% points. Its count includes its share of the bonds, so a formally empty shell has one too.", "In our tests against measurement (in arXiv:1505.05245 and arXiv:2007.11150), r²SCAN put the d states of Zn and Cd 1.6 to 3.2 eV too high.", "Energies are from the Fermi level, and states are counted down to −12 eV, or −17 for Zn 3d. A shell may have gaps between its marks, so its centre is a mean and needn't be a level. Weight in a distant band can pull a mark far out, and the centre too.", "Densities of states are of both spins, and are converged to about 5%, except beside narrow peaks and in dips. Those at the Fermi level are averaged over about 0.1 eV, so beside a steep edge they take in its tail.", "These states are calculated without spin–orbit coupling, which would split Ir 5d."], "caution": "Some of these results are doubtful; see the notes after them.", "values": {"filled_shells": {"Ir 5d": {"electrons_per_atom": 8.7, "centre_eV": -2.37, "lower_mark_eV": -3.7, "upper_mark_eV": -1.2}, "Zn 3d": {"electrons_per_atom": 10.0, "centre_eV": -7.64, "lower_mark_eV": -7.9, "upper_mark_eV": -7.4}}, "states_at_the_fermi_level_per_eV_per_atom": 0.28, "mean_states_per_eV_per_atom_in_ranges_from_the_fermi_level": {"−1.5 to 0 eV": 0.37, "−0.3 to 0 eV": 0.3, "0 to 0.3 eV": 0.27, "0 to 1.5 eV": 0.29}, "shares_at_the_fermi_level_percent": {"Ir 5d": 10, "Zn 3d": 1, "the rest": 89}, "states_at_the_fermi_level_per_eV_per_atom_of_its_element": {"Ir 5d": 0.34, "Zn 3d": 0.004}}, "structure": {"cell": {"a": 4.785, "b": 6.018, "c": 7.242, "beta": 106.54}, "sites": [["Mg", "2i", 0, 0.2408, 0], ["Mg", "4o", 0.2656, 0.2437, 0.6747], ["Ir", "1d", 0.5, 0, 0], ["Zn", "1e", 0.5, 0.5, 0], ["Zn", "2m", 0.2608, 0, 0.329], ["Zn", "2n", 0.2506, 0.5, 0.3452]], "relaxed_in": "r²SCAN", "starting_structure": "a calculated one from the Alexandria database"}, "ground_state": {"method": "r²SCAN", "program": "our DFT code", "energy_above_hull_meV_per_atom": 73, "magnetic_order": "none"}, "notes_on_the_results": {"notes": ["Within 1.5 eV of the Fermi level the density of states, per eV and atom and averaged over about 0.1 eV, is highest (0.53) at the lower end of that range. Within 1.5 eV of the Fermi level it is lowest (0.24) at +0.35 eV.", "The rest of the states lies in shells that aren't named, such as most elements' outer s, or in no orbital, as between the atoms. At the Fermi level it is so large that the named shells are a poor description. Most metals' empty p shells aren't projected on, so their neighbours' counts and shares take in part of that weight."]}, "run_times": {"this_property": ["Our DFT code, r²SCAN single point with density of states (12 atoms, 240 k-points, 1,540-point k-mesh for the density of states): 39 s on 16 vCPUs (AMD EPYC)."]}}